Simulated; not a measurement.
{"formula": "C6H10N2Na2O10S2Zn", "space_group": "P2_1/c", "property": "band gap under pressure", "method": {"name": "r²SCAN+rVV10, from cells of slightly less and more volume with the shape and atoms relaxed, at 0 K", "program": "dft", "known_error": "In our tests of r²SCAN on nine mostly stiff crystals without moments, the gap's dE/d ln V was on average 1.0 eV from the measured one and its dE/dP 7 meV per GPa, though a soft crystal's error per GPa can be many times that."}, "notes": ["The remaining notes are on the crystal's structure and ground state.", "The gap in r²SCAN+rVV10 is typically 20 to 30% too narrow, by our tests."], "caution": "Some of these results are doubtful; see the notes after them.", "values": {"gap_slope_with_pressure_meV_per_GPa": null, "gap_slope_with_log_volume_eV": null, "least_direct_gap_slope_with_log_volume_eV": null, "hydrostatic_bulk_modulus_GPa": 27.7}, "structure": {"cell": {"a": 13.081, "b": 6.123, "c": 8.432, "beta": 98.59}, "sites": [["Na", "4e", 0.466, 0.1207, 0.3062], ["Zn", "2a", 0, 0, 0], ["C", "4e", 0.0643, 0.6054, 0.2037], ["C", "4e", 0.1638, 0.5098, 0.2996], ["C", "4e", 0.2377, 0.6999, 0.3465], ["O", "4e", 0.0183, 0.0951, 0.2368], ["O", "4e", 0.0745, 0.6919, 0.0725], ["O", "4e", 0.3583, 0.5078, 0.5795], ["O", "4e", 0.3962, 0.0385, 0.8059], ["O", "4e", 0.4299, 0.6911, 0.9421], ["N", "4e", 0.1416, 0.1127, 0.9402], ["H", "4e", 0.1212, 0.2319, 0.4048], ["H", "4e", 0.2051, 0.1161, 0.0258], ["H", "4e", 0.198, 0.0955, 0.7165], ["H", "4e", 0.2098, 0.6983, 0.9376], ["H", "4e", 0.2456, 0.7027, 0.7408], ["S", "4e", 0.3645, 0.6123, 0.425]], "relaxed_in": "r²SCAN+rVV10", "starting_structure": "a measured one from the Crystallography Open Database"}, "ground_state": {"method": "r²SCAN+rVV10", "program": "dft", "energy_above_hull_meV_per_atom": 138, "band_gap_eV": 4.78, "magnetic_order": "none"}, "notes_on_the_results": {"notes": ["With 2% less and more volume (steps of 0.02 in ln V), and the shape and atoms relaxed, the pressure changes by +0.60 and −0.51 GPa, which is a bulk modulus of 27.7 GPa. Each 1% of volume changes a by 0.12%, b by 0.51% and c by 0.36%, and the angles too.", "The r²SCAN+rVV10 gap changes by +10 meV when squeezed and by −18 meV when stretched. Those make no single slope. The squeezed side alone gives a dE/d ln V of −0.48 eV and the stretched side −0.89, and neither counts as a result.", "The least direct gap changes by +10 meV when squeezed and by −18 meV when stretched. Those make no single slope. The squeezed side alone gives a dE/d ln V of −0.48 eV and the stretched side −0.89, and neither counts as a result."]}, "run_times": {"this_property": ["r²SCAN+rVV10 relaxation in a fixed cell, 9 runs (66 atoms, 60 k-points): from 59 s to 3.4 min (both of those: 8 steps) on 16 vCPUs, summing to 15 min.", "r²SCAN+rVV10 single point with band energies, 3 runs (66 atoms, 18 k-points, bands at 26 k-points): 12 to 37 s each on 16 vCPUs, summing to 64 s.", "Together these used 4.4 vCPU-hours."]}}